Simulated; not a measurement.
{"formula": "Pd2CuZn3Al3", "space_group": "P-62m", "property": "electric field gradients and quadrupole couplings", "method": {"name": "r²SCAN", "program": "our DFT code", "known_error": "In our tests on 74 crystals, 83 quadrupole couplings of various elements lay typically 10% from the measured ones, and within 25% four times in five, though small ones can be far off."}, "notes": ["The gradients are for atoms at rest. Vzz is the tensor's principal value of largest size. A coupling is the size of eQVzz/h, for the isotope's tabulated quadrupole moment Q (Stone, IAEA, INDC(NDS)-0833, 2021).", "The gradient at Pd is what is left of large parts that cancel. In our repeats of gradients over 0.3 × 10²¹ V/m² that passed our other checks, our DFT code's and VASP's sizes differed by over a quarter at 3 of 36 sites of Pd and 12 of 55 of Pt."], "caution": "Some of these results are doubtful; see the notes after them.", "values": {"sites": {"Pd": {"Vzz_1e21_V_per_m2": -1.7, "asymmetry": 0.0, "isotope": "105Pd", "quadrupole_coupling_size_MHz": 27.1, "highest_NQR_line_MHz": 8.14}, "Cu": {"Vzz_1e21_V_per_m2": 2.3, "asymmetry": 0.0, "Vzz_axis": "along c", "isotope": "63Cu", "quadrupole_coupling_size_MHz": 12.2, "highest_NQR_line_MHz": 6.11}, "Zn": {"Vzz_1e21_V_per_m2": 2.85, "asymmetry": 0.52, "isotope": "67Zn", "quadrupole_coupling_size_MHz": 8.4, "highest_NQR_line_MHz": 2.4}, "Al": {"Vzz_1e21_V_per_m2": -0.97, "asymmetry": 0.5, "isotope": "27Al", "quadrupole_coupling_size_MHz": 3.42, "highest_NQR_line_MHz": 0.983}}}, "structure": {"cell": {"a": 7.196, "c": 2.841}, "sites": [["Pd", "2c", "1/3", "2/3", 0], ["Cu", "1b", 0, 0, 0.5], ["Zn", "3f", 0.2831, 0, 0], ["Al", "3g", 0.6292, 0, 0.5]], "relaxed_in": "r²SCAN", "starting_structure": "a calculated one from the Alexandria database"}, "ground_state": {"method": "r²SCAN", "program": "our DFT code", "energy_above_hull_meV_per_atom": 89, "magnetic_order": "none"}, "notes_on_the_results": {"notes": ["By Löwdin's projections, Cu's d orbitals hold 9.77 electrons, and dxy + dx²−y² − (dxz + dyz)/2 − dz² is −0.03, with z along the axis of Vzz. These counts move charge from anions to cations, so they compare only between sites with like neighbours, and to about 0.03 electron. A positive imbalance makes Vzz more positive, but uneven p orbitals, which aren't counted, often outweigh it.", "At Pd, Zn and Al, a coarser mesh of k-points may change the gradient by up to a quarter, or by 0.04 × 10²¹ V/m² where it is small."]}, "run_times": {"this_property": ["Our DFT code, r²SCAN single point with electric field gradients (9 atoms, 4,176 k-points): 16 s on 16 vCPUs (AMD EPYC).", "Our DFT code, r²SCAN single point with electric field gradients (9 atoms, 1,782 k-points): 45 s on 4 vCPUs (Intel Xeon).", "Our DFT code, r²SCAN single point (9 atoms, 833 k-points): 32 s on 4 vCPUs (Intel Xeon).", "Together these used 9.4 vCPU-minutes."]}}